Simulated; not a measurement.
{"formula": "C16H11Cl4CsO6", "space_group": "P-1", "property": "refractive index and optical absorption", "method": {"name": "r²SCAN+rVV10 by independent particles, moved to HSE06's gap, without excitons, local fields, phonons or spin–orbit coupling", "program": "dft", "known_error": "In our tests on 54 crystals with direct gaps over 1.2 eV, it missed the refractive index measured below the gap by 3% on average, while Abbe numbers were about a quarter too high, and absorption near the edge was often only half the measured."}, "notes": ["Local fields would lower the index and the absorption most for light polarised perpendicular to its layers. In our tests on four layered semiconductors, that index less the one within the layers was 0.2 to 0.6 too high, so a large birefringence may be half the real one, and a small one many times too small or of the wrong sign.", "Coordinates of k are in the reciprocal axes of the conventional cell.", "The remaining notes are on the crystal's structure and ground state.", "The gap in r²SCAN+rVV10 is typically 20 to 30% too narrow, by our tests."], "values": {"refractive_index_at_long_wavelengths": 1.72, "electronic_permittivity": 2.95, "refractive_index_at_589_nm": 1.75, "refractive_index_at_589_nm_by_polarisation": {"at 45° from a": 1.5, "at 45° from b": 1.83, "at 43° from c": 1.91}, "birefringence_at_long_wavelengths": 0.367, "birefringence_at_589_nm": 0.407, "abbe_number": 26, "onset_of_direct_absorption_at_1_per_μm_eV": 4.67, "onset_above_band_gap_eV": 0.17, "onset_of_direct_absorption_at_10_per_μm_eV": 4.7, "direct_absorption_at_589_nm_per_μm": 0, "efficiency_of_an_ideal_solar_cell_0.5_μm_thick_by_direct_absorption_percent": 0.0}, "structure": {"cell": {"a": 4.842, "b": 7.16, "c": 14.808, "alpha": 99.39, "beta": 94.04, "gamma": 106.13}, "sites": [["Cs", "1a", 0, 0, 0], ["H", "1c", 0, 0.5, 0], ["H", "2i", 0.1421, 0.5597, 0.7381], ["H", "2i", 0.2235, 0.4516, 0.3877], ["H", "2i", 0.3248, 0.5451, 0.8827], ["H", "2i", 0.341, 0.9442, 0.6223], ["H", "2i", 0.5002, 0.5419, 0.2099], ["C", "2i", 0.0305, 0.5763, 0.2867], ["C", "2i", 0.0449, 0.7432, 0.2478], ["C", "2i", 0.2371, 0.5813, 0.3578], ["C", "2i", 0.275, 0.9151, 0.2823], ["C", "2i", 0.3941, 0.6231, 0.0831], ["C", "2i", 0.3907, 0.4186, 0.8495], ["C", "2i", 0.4625, 0.7529, 0.3899], ["C", "2i", 0.4844, 0.9211, 0.3522], ["O", "2i", 0.1469, 0.2485, 0.8211], ["O", "2i", 0.1718, 0.4692, 0.0548], ["O", "2i", 0.4323, 0.7841, 0.0596], ["Cl", "2i", 0.2935, 0.1279, 0.2387], ["Cl", "2i", 0.2793, 0.2395, 0.5212]], "relaxed_in": "r²SCAN+rVV10", "starting_structure": "a measured one from the Crystallography Open Database"}, "ground_state": {"method": "r²SCAN+rVV10", "program": "dft", "energy_above_hull_meV_per_atom": 271, "magnetic_order": "none"}, "notes_on_the_results": {"notes": ["Every transition is moved up by 0.80 eV, which makes the least direct gap 4.67 eV, as in HSE06. The band gap in HSE06 is 4.51 eV, and without phonons nothing is absorbed between the two.", "The transition across r²SCAN+rVV10's least direct gap, at a point near k = (−0.48, 0.13, 0.17), is allowed: its Kane energy 2|p|²/m is 1.07 eV, as a mean over polarisations. That is summed over the 2 transitions within about 0.03 eV of the lowest.", "Some polarisation reaches 1 per μm at 4.67 eV, and at 4.79 eV all of them do, a spread of 0.11 eV. The first polarisation lies at 51° from a and the last at 37° from c, 89° apart.", "Up to 12 eV, the mean ε₂, smoothed, has 5 peaks, of which the lowest in energy and the most prominent are 3.0 at 4.9 eV, 3.1 at 5.4 eV, 2.0 at 7.9 eV and 2.7 at 11.1 eV.", "The onsets share the error of HSE06's gap. In our tests on crystals other than halides to which it gave 4 to 6 eV, HSE06 missed 14 measured band gaps by 0.4 eV on average, nearly always too narrow, and 28 edges of absorption by as much, either way."]}, "run_times": {"this_property": ["HSE06 single point with band energies (38 atoms, 16 k-points, bands at 7 k-points): 38 s on 16 vCPUs (AMD EPYC).", "r²SCAN+rVV10 single point with independent-particle optics, 2 runs (38 atoms, 40 k-points): 26 s (1 k-point for the optics, 63 empty bands) and 4.2 min (107 empty bands) on 16 vCPUs (AMD EPYC).", "Together these used 84 vCPU-minutes."]}}